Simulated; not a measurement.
{"material": "A free film of monoclinic (P2₁/c) Hf0.5Zr0.5O2 with (-111) faces, 5 layers of cations thick, at its crystal's own lattice, with 3 × (H2O taken up) on each face of the cell", "series": ["A free film of monoclinic (P2₁/c) Hf0.5Zr0.5O2 with (-111) faces, 5 layers of cations thick, at its crystal's own lattice, with both faces ended alike. What changes is the ending.", "A free film of a compound in the phase monoclinic (P2₁/c) with (-111) faces, 5 layers of cations thick, at its crystal's own lattice, with 3 × (H2O taken up) on each face of the cell. What changes is the compound.", "A free film of monoclinic (P2₁/c) Hf0.5Zr0.5O2 with (-111) faces, 5 layers of cations thick, at its crystal's own lattice, with n × (H2O taken up) on each face of the cell. What changes is the number n.", "A free film of Hf0.5Zr0.5O2 with faces that come from the fluorite cube's {111}, 5 layers of cations thick, at its crystal's own lattice, with 3 × (H2O taken up) on each face of the cell. What changes is the phase and its face."], "method": "Plane-wave PAW DFT in VASP 6.6.1, with static nuclei and a 600 eV cutoff, on a neutral periodic film of Zr10Hf10O46H12 with 14 Å of vacuum and a dipole correction. It was cut from the crystal's r²SCAN+rVV10 structure (indexed on a cell of 5.107, 5.209 and 5.268 Å at 90.0°, 99.2° and 90.0°), with a face of 6.726 × 7.295 Å at 63.6°. Hf and Zr fill alternate planes, which cross the film. Energies are on a 1×2 k-mesh that is shifted off Γ. Levels are on a 2×2 one with Γ, which can miss a band's edge, and so are HSE06's energies, as differences from r²SCAN+rVV10's. One-shot HSE06 is HSE06's energy and levels on r²SCAN+rVV10's orbitals, without self-consistency. There is no vibrational energy, substrate or electrode. The learned potential PET-MAD, with an electrostatic term of ours, relaxed 1314 arrangements of a face on 1 cut of the crystal, with the inside held, and then 48 whole films. With its steps, r²SCAN+rVV10 relaxed 3 structures, and this is the lowest that keeps the phase. The others ended +0.02 and +0.03 eV from it. No larger cell was searched, and no other phase unless the film fell into it. Every atom was free, with no symmetry. The other functionals' values are single points on that structure and on its crystal's. By our own marks, a film keeps its phase if at most a twentieth of its middle layers' bonds break, as few are new, and as vectors they lie within 0.42 Å of the crystal's on average. A bond that moves by over 1.2 Å counts as broken.", "known_errors": ["r²SCAN+rVV10's adsorption energies of water, with no vibrations, against 10 heats measured on oxides' powders: 39% off on average (our mark is 25%), and 10 are too large in size; the changes between them are 59% off (mark 50%), and 26 of 33 go the right way. This missed our marks.", "r²SCAN+rVV10's adsorption energies of water and ammonia, with no vibrations, against 6 from thermal desorption off single faces of TiO2 and MgO: 24% off on average (our mark is 25%), and 5 are too large in size; the changes between them are 40% off (mark 50%), and 6 of 6 go the right way. This met our marks.", "r²SCAN+rVV10's surface energies with water, against 7 measured on powders: 62% off on average (our mark is 25%), and 0 are too large in size; the changes between them are 92% off (mark 50%), and 13 of 17 go the right way. This missed our marks.", "The crystals' ionisation energies in HSE06, one-shot or self-consistent, against 9 from photoemission on oxides and GaN: 7% off on average (our mark is 10%), and 3 are too large in size; the changes between them are 71% off (mark 50%), and 24 of 27 go the right way. This missed our marks.", "A search with twice the effort, from another seed, found a lower form, by over 0.02 J/m², in 3 of 34 films with an ending or moved ions that keep their phase. The largest gain was 0.09 J/m², or 8% of their mean surface energy.", "The records give the forms so found, but a film with no such start may have missed as much.", "With hydrogen on the faces, the levels depend on which of several nearly tied arrangements is lowest. In 33 of our first 94 watered films with several forms, those within 0.1 eV of each other differed by over 0.5 eV in the vacuum's step, and by up to 1.9 eV, or 30% of an ionisation energy.", "In PBEsol, Quantum ESPRESSO's energies for each area differ from VASP's by 1.1% on average, in 82 of our bare films.", "On average over the 306 of our bare Hf0.5Zr0.5O2 films that had both, one-shot HSE06 differs from self-consistent HSE06 by 0.2% in the energy for each area, +0.05 eV (+0.6%) in the ionisation energy and +0.13 eV (+2.4%) in the gap."], "thickness_at_the_crystal's_density_nm": 1.57, "r²SCAN+rVV10_phase": "Of the 50 bonds that its middle has as cut, it has broken 0, and it has made 0 new. As vectors they lie 0.02 Å from the crystal's. The coordination there is 6.7. So it keeps its phase.", "energies": {"about": "The film's energy over that of its crystal and the gases, for the area of its two faces, so it's their mean. The cell takes up 6 H2O, as free molecules at 0 K.", "surface_energy_J_per_m2": {"r²SCAN+rVV10": -0.072, "r²SCAN": -0.142, "PBEsol": -0.197, "LDA": -0.393, "one-shot HSE06": -0.066}, "the_compound's_usual_phase": "monoclinic (P2₁/c)", "the_film's_energy_over_that_phase's_crystal_and_the_gases_meV_per_cation": {"r²SCAN+rVV10": -19.9, "r²SCAN": -38.8, "PBEsol": -54.1, "LDA": -107.8, "one-shot HSE06": -18.0}, "coverage": "6.82 × (H2O taken up) per nm²", "energy_of_the_change_from_the_bare_film_eV": {"for": "each (H2O taken up)", "r²SCAN+rVV10": -1.373, "r²SCAN": -1.224, "PBEsol": -1.211, "LDA": -1.586, "one-shot HSE06": -1.05, "methods_agree_on_the_sign": "yes"}}, "r²SCAN+rVV10_stress": {"about": "The film's stress beyond its crystal's, as the mean of its two faces. It's positive where a face would shrink, and x is along the cell's first axis.", "surface_stress_N_per_m": {"xx": 1.11, "yy": 1.13, "xy": 0.0}}, "levels_eV": {"the_top's_vacuum_over_the_bottom's": {"r²SCAN+rVV10": -0.01, "r²SCAN": -0.01, "PBEsol": -0.01, "LDA": -0.01}, "about_the_edges": "Against the vacuum beside each face. The film's own edges are its last filled and first empty levels, wherever in the film they lie. The crystal's edges are those of the bulk, placed by the mean potential at the middle layers' cations, so they leave out surface states and confinement.", "the_film's_own_edges": {"r²SCAN+rVV10": {"top": {"ionisation_energy": 6.15, "electron_affinity": 1.8}, "bottom": {"ionisation_energy": 6.17, "electron_affinity": 1.81}, "gap": 4.36}, "one-shot HSE06": {"top": {"ionisation_energy": 6.89, "electron_affinity": 1.35}, "bottom": {"ionisation_energy": 6.9, "electron_affinity": 1.36}, "gap": 5.54}}, "the_crystal's_edges": {"r²SCAN+rVV10": {"top": {"ionisation_energy": 6.14, "electron_affinity": 1.87}, "bottom": {"ionisation_energy": 6.15, "electron_affinity": 1.88}, "gap": 4.27}, "one-shot HSE06": {"top": {"ionisation_energy": 6.87, "electron_affinity": 1.42}, "bottom": {"ionisation_energy": 6.88, "electron_affinity": 1.44}, "gap": 5.44}}, "change_in_the_crystal's_ionisation_energy_from_the_bare_film_as_the_faces'_mean": {"r²SCAN+rVV10": -1.07, "one-shot HSE06": -1.07, "methods_agree_on_the_sign": "yes"}}, "r²SCAN+rVV10_structure": {"about": "Coordinations are Hoppe's effective ones, with their weighted bond lengths. An anion's charge is Bader's, with its hydrogens'. A face's anions are those down to 1.2 Å under its outer layer of cations.", "space_group_within_0.05_A": "P1", "its_cut_leaves_two_like_faces": true, "the_crystal": {"coordination": 6.7, "bond_A": 2.134, "bader_charge_e": 2.67, "anions": ["4 O on 3 cations at 2.09 Å, -1.31 e", "4 O on 4 cations at 2.20 Å, -1.36 e"]}, "layers_of_cations_from_the_top": {"coordination": [6.7, 6.7, 6.7, 6.7, 6.7], "bond_A": [2.142, 2.133, 2.133, 2.133, 2.143], "bader_charge_e": [2.67, 2.67, 2.67, 2.67, 2.67]}, "spacings_between_them_A": [3.144, 3.154, 3.154, 3.143], "their_changes_from_the_crystal's_percent": [-0.1, 0.2, 0.2, -0.1], "each_face's_anions_and_any_foreign_ones_inside": {"top": ["4 O on 3 cations at 2.12 Å, -1.32 e", "2 O on 4 cations at 2.18 Å, -1.35 e", "1 OH on 1 cation at 2.19 Å, -0.70 e", "1 OH on 2 cations at 2.19 Å, -0.70 e", "2 OH2 on 1 cation at 2.30 Å, +0.00 e"], "bottom": ["4 O on 3 cations at 2.12 Å, -1.32 e", "2 O on 4 cations at 2.18 Å, -1.35 e", "1 OH on 1 cation at 2.22 Å, -0.71 e", "1 OH on 2 cations at 2.20 Å, -0.70 e", "2 OH2 on 1 cation at 2.30 Å, +0.00 e"]}, "cell_A": [[6.726, 0.0, 0.0], [3.239, 6.537, 0.0], [0.0, 0.0, 31.9]], "fractional_positions": {"H": "0.3024 0.2464 0.7810; 0.5334 0.7200 0.7794; 0.4366 0.0103 0.7740; 0.1956 0.7702 0.7707; 0.9375 0.8914 0.7695; 0.7679 0.3021 0.7620; 0.9393 0.5837 0.2393; 0.7821 0.0049 0.2317; 0.5232 0.1204 0.2309; 0.2851 0.8756 0.2260; 0.1907 0.1663 0.2204; 0.4161 0.6392 0.2190", "O": "0.4529 0.1423 0.7768; 0.0555 0.7522 0.7700; 0.4110 0.8108 0.7624; 0.8000 0.2031 0.7400; 0.1471 0.3512 0.7222; 0.7049 0.8741 0.7141; 0.4015 0.5170 0.7074; 0.1243 0.8943 0.6926; 0.7930 0.5369 0.6767; 0.3561 0.0680 0.6701; 0.7117 0.1891 0.6598; 0.0931 0.5968 0.6386; 0.4546 0.7180 0.6271; 0.0108 0.2420 0.6196; 0.6967 0.8877 0.6051; 0.4192 0.2636 0.5923; 0.0976 0.9128 0.5786; 0.6597 0.4361 0.5727; 0.0162 0.5555 0.5604; 0.3992 0.9586 0.5391; 0.7570 0.0859 0.5280; 0.3136 0.6104 0.5213; 0.0003 0.2553 0.5070; 0.7233 0.6305 0.4932; 0.4012 0.2805 0.4797; 0.9640 0.8029 0.4736; 0.3184 0.9247 0.4617; 0.7014 0.3281 0.4403; 0.0616 0.4526 0.4289; 0.6172 0.9783 0.4223; 0.3042 0.6225 0.4079; 0.0265 0.9985 0.3952; 0.7044 0.6490 0.3814; 0.2666 0.1705 0.3746; 0.6236 0.2884 0.3623; 0.0061 0.6952 0.3409; 0.3647 0.8200 0.3313; 0.9223 0.3531 0.3242; 0.5981 0.9923 0.3084; 0.3217 0.3686 0.2931; 0.0109 0.0156 0.2869; 0.5729 0.5367 0.2792; 0.9132 0.6810 0.2614; 0.3117 0.0744 0.2376; 0.6612 0.1424 0.2321; 0.2662 0.7449 0.2231", "Hf": "0.5073 0.2056 0.7088; 0.4766 0.7578 0.6952; 0.8137 0.5783 0.6103; 0.7716 0.1288 0.5970; 0.1165 0.9454 0.5115; 0.0763 0.4957 0.4979; 0.4213 0.3126 0.4124; 0.3789 0.8644 0.3995; 0.7167 0.6830 0.3149; 0.6857 0.2329 0.2998", "Zr": "0.0313 0.6563 0.7015; 0.0014 0.2054 0.6863; 0.3400 0.0248 0.6015; 0.2969 0.5760 0.5888; 0.6425 0.3934 0.5031; 0.6018 0.9430 0.4896; 0.9475 0.7604 0.4038; 0.9050 0.3102 0.3909; 0.2424 0.1300 0.3056; 0.2119 0.6818 0.2921"}}, "run_times": ["a crystal's r²SCAN+rVV10 relaxation in VASP, with steps from PET-MAD (12 atoms): 255 s on 16 vCPUs (AMD EPYC).", "a search of the faces with the learned potential PET-MAD, 5 runs (60 to 78 atoms): 226 to 1,896 s each on 16 vCPUs (AMD EPYC, Intel Xeon).", "a film's r²SCAN+rVV10 relaxation in VASP, with steps from PET-MAD, 4 runs (60 to 78 atoms): 659 to 916 s each on 16 vCPUs (AMD EPYC, Intel Xeon).", "relaxations with the learned potential PET-MAD, 2 runs (60 to 78 atoms): 37 to 44 s each on 8 vCPUs (Intel Xeon).", "a film's single points in VASP, in r²SCAN+rVV10, r²SCAN, PBEsol and the LDA, with Bader's charges by critic2, 2 runs (60 to 78 atoms): 1,194 to 1,228 s each on 16 vCPUs (AMD EPYC).", "a film's one-shot HSE06 single point in VASP, after one in r²SCAN+rVV10 (78 atoms): 948 s on 32 vCPUs (AMD EPYC).", "a crystal's single points in VASP, in r²SCAN+rVV10, r²SCAN, PBEsol and the LDA, with Bader's charges by critic2 (12 atoms): 233 s on 8 vCPUs (AMD EPYC).", "a crystal's one-shot HSE06 single point in VASP, after one in r²SCAN+rVV10, 2 runs (12 atoms): 210 to 269 s each on 8 vCPUs (AMD EPYC).", "a crystal's single points in VASP, in r²SCAN+rVV10, r²SCAN, PBEsol and the LDA, with Bader's charges by critic2 (12 atoms): 322 s on 16 vCPUs (AMD EPYC).", "a film's one-shot HSE06 single point in VASP, after one in r²SCAN+rVV10 (60 atoms): 1,235 s on 16 vCPUs (Intel Xeon).", "a molecule's r²SCAN+rVV10 relaxation in VASP, and its single points in the other functionals (3 atoms): 457 s on 16 vCPUs (AMD EPYC)."]}